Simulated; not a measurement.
{"formula": "AuGe4Te5", "space_group": "I4/mmm", "property": "Mössbauer parameters", "of": {"nucleus": "197Au"}, "method": {"name": "r²SCAN+rVV10", "program": "dft", "known_error": "Those of linear gold(I) were 11 to 38% too small, and those of square-planar gold(III) up to 1.9 mm/s off, most of all where the measured one is near zero."}, "notes": ["Spin–orbit coupling is left out, which can move the gradients at and beside Au and Te. In our tests it moved some heavy elements' by next to nothing, and Bi's in Bi₂Se₃ by over half."], "structure": {"cell": {"a": 4.145, "c": 29.461}, "sites": [["Au", "2a", 0, 0, 0], ["Ge", "4e", 0, 0, 0.1982], ["Ge", "4e", 0, 0, 0.4], ["Te", "2b", 0, 0, 0.5], ["Te", "4e", 0, 0, 0.0989], ["Te", "4e", 0, 0, 0.3001]], "relaxed_in": "r²SCAN+rVV10", "starting_structure": "a calculated one from the Alexandria database"}, "values": {"sites": {"Au": {"isomer_shift_mm_per_s": null, "quadrupole_splitting_mm_per_s": -0.08}}}, "ground_state": {"method": "r²SCAN+rVV10", "program": "dft", "energy_above_hull_meV_per_atom": 61, "magnetic_order": "none"}, "notes_on_the_results": {"notes": ["The parameters are for atoms at rest. Velocities are for the γ ray of 77.3 keV. The splitting has the sign of eQVzz, for the ground level's tabulated quadrupole moment Q of +547 mb (Stone, IAEA, INDC(NDS)-0833, 2021).", "At Au the isomer shift comes out as +0.29 mm/s.", "At Au, a coarser mesh of k-points changes the quadrupole splitting by 0.07 mm/s.", "So its gradient, in 10²¹ V/m², isn't given as a value: Vzz = −0.80 along c (towards a neighbouring Te) and η = 0.", "By Löwdin's projections in the DFT code, Au's d orbitals hold 9.70 electrons, and dxy + dx²−y² − (dxz + dyz)/2 − dz² is −0.02, with z along the axis of Vzz. These counts move charge from anions to cations, so they compare only between sites with like neighbours, and to about 0.03 electron. A positive imbalance makes Vzz more positive, but uneven p orbitals, which aren't counted, often outweigh it.", "The isomer shift is against a source in Pt, from the density at the nucleus by a straight line that is fitted to the measured shifts of 12 sites. It misses those by nearly a fifth of their range, so the shift isn't given as a value."]}, "run_times": {"this_property": ["r²SCAN+rVV10 single point with electric field gradients (10 atoms, 1,600 k-points): 2.0 min on 4 vCPUs (Intel Xeon).", "r²SCAN+rVV10 single point with electric field gradients on a coarser k-mesh as a check (10 atoms, 675 k-points): 49 s on 4 vCPUs (Intel Xeon).", "r²SCAN+rVV10 single point (10 atoms, 400 k-points): 36 s on 4 vCPUs (AMD EPYC).", "Together these used 14 vCPU-minutes."]}}